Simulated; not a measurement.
{"formula": "Ni5Cu2Ga", "space_group": "I4/mmm", "property": "optical response and colour of a metal", "method": {"name": "r²SCAN", "program": "dft", "known_error": "In our tests on 21 metals, its reflectance near 633 nm missed the measured one by 4 percentage points in the median, but by 19 to 28 in copper, TiN and AuAl₂, and in an earlier test by 38 in VN."}, "notes": ["The spectrum is that of independent particles, without local fields or spin–orbit coupling. The free electrons' damping isn't calculated, but taken as 0.1 eV. The transitions between bands are smeared by 0.1 eV, and their lifetimes, which would smooth peaks and dips, are left out.", "A reflectance is a flat surface's at normal incidence, and the colour is that of its mirror reflection in daylight. They and ε are means over polarisations. The film is free-standing and has that mean ε, and the sunlight is AM1.5G. The sphere is far smaller than the wavelength, and a value for a range is a mean over photon energy.", "r²SCAN puts the filled d bands of Cu too high, so any transitions from them begin too low, in a true metal by some tenths of an eV. These are the figures of the magnetic order that is given, and can change much with that order. The plasma energy and colour can be far off if the moments are false.", "The lowest plasmon is taken as the first energy at which ε₁ rises through zero with an ε₂ under 2, or under 5 if that zero is sharp.", "The remaining notes are on the crystal's structure and ground state.", "r²SCAN can give a metal moments that are too large, or that the real one lacks, and can choose the wrong order."], "caution": "The crystal's structure or ground state is in some doubt; see the notes after the results.", "structure": {"cell": {"a": 3.582, "c": 13.718}, "sites": [["Ni", "2a", 0, 0, 0], ["Ni", "8g", 0, 0.5, 0.1241], ["Cu", "4e", 0, 0, 0.2495], ["Ga", "2b", 0, 0, 0.5]], "relaxed_in": "r²SCAN", "starting_structure": "a calculated one from the Alexandria database"}, "values": {"unscreened_plasma_energy_of_free_electrons_eV": 4.48, "polarisation_of_plasmon_and_onset": "none, as they are those of the mean ε", "lowest_plasmon_eV": null, "interband_onset_eV": null, "reflectance_percent": {"450 nm": 61, "550 nm": 67, "633 nm": 68, "650 nm": 69}, "permittivity_at_633_nm": {"ε1": -13, "ε2": 21}, "interband_ε2": {"0.5 eV": 74, "0.75 eV": 73, "1 eV": 59, "1.25 eV": 39, "1.5 eV": 32, "2 eV": 20, "3 eV": 9.3, "5 eV": 6.4}, "plasmonic_quality_−ε1/ε2_at_633_nm": 0.61, "colour_CIELAB": {"L*": 85, "a*": -1, "b*": 5, "C*": 5}, "sunlight_absorbed_by_an_opaque_piece_percent": 31, "daylight_through_a_10_nm_film_percent": 23, "width_of_hyperbolic_range_eV": 0.0, "absorption_of_a_small_sphere_in_water_um2_per_um3": {"400 to 700 nm": 18, "700 to 1350 nm": 3.4}, "mean_interband_ε2_from_800_to_2500_nm": 56}, "ground_state": {"method": "r²SCAN", "program": "dft", "energy_above_hull_meV_per_atom": 29, "magnetic_order": "ferromagnetic", "kind_of_order_is_decided_in_this_method": false}, "notes_on_the_results": {"notes": ["The free electrons' plasma energy is 4.48 eV (4.4 across c and 4.6 along c). The mean ε₁ first rises through zero at 4.56 eV, but with an ε₂ of 5.4 that is too damped to count as a plasmon. The mean ε has no plasmon up to 24 eV.", "Up to 8 eV, the mean ε₂ of the transitions between bands has a local peak of 8.4 at 5.5 eV. It is already over 1 at 0.3 eV, the lowest energy that is looked at, so no onset is given.", "At 633 nm, depending on the polarisation, it reflects 69% across c and 65% along c, a contrast of 4 points.", "Between 0.5 and 5 eV, a small sphere of it in water absorbs with its most prominent peak at 4.24 eV, where its cross-section for each volume is 67 μm² per μm³ and ε is −1.5 + 6.0i for the polarisation that absorbs most. The sphere's plasmon needs ε₁ near −3.5 and a small ε₂.", "From 4.39 eV to 4.63 eV, ε₁ is negative for one polarisation and positive for another. But to count as hyperbolic it has to be larger in size than ε₂ in both, and no such range is 0.05 eV wide. Within that stretch it comes nearest at 4.52 eV, where ε is −0.57 + 5.5i across c and 0.56 + 5.3i along c.", "The remaining notes are on the crystal's structure and ground state.", "The magnetic order is undecided, since the lowest states are too close to rank with confidence."]}, "run_times": {"this_property": ["r²SCAN single point with independent-particle optics (8 atoms, 1,024 k-points, 512-point k-mesh for the optics, 129 bands, k·p interpolation between the k-points, spin-polarised): 3.6 min on 4 vCPUs (AMD EPYC)."]}}